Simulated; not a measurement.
{"formula": "TaSe2", "space_group": "P6_3mc", "property": "electric field gradients and quadrupole couplings", "method": {"name": "r²SCAN+rVV10", "program": "dft", "known_error": "In our tests on 74 crystals, 83 quadrupole couplings of various elements lay typically 10% from the measured ones, and within 25% four times in five, though small ones can be far off."}, "notes": ["The gradients are for atoms at rest. Vzz is the tensor's principal value of largest size. A coupling is the size of eQVzz/h, for the isotope's tabulated quadrupole moment Q (Stone, IAEA, INDC(NDS)-0833, 2021). A site's number counts its element's sites in the structure's order.", "Spin–orbit coupling is left out, which can move the gradients at and beside Ta. In our tests it moved some heavy elements' by next to nothing, and Bi's in Bi₂Se₃ by over half."], "caution": "Some of these results are doubtful; see the notes after them.", "structure": {"cell": {"a": 3.483, "c": 12.755}, "sites": [["Ta", "2b", "1/3", "2/3", 0], ["Se", "2a", 0, 0, 0.1283], ["Se", "2b", "1/3", "2/3", 0.3718]], "relaxed_in": "r²SCAN+rVV10", "starting_structure": "a calculated one from the Alexandria database"}, "values": {"sites": {"Ta": {"Vzz_1e21_V_per_m2": -17.6, "asymmetry": 0.01, "Vzz_axis": "along c", "isotope": "181Ta", "quadrupole_coupling_size_MHz": 1353, "highest_NQR_line_MHz": 290}, "Se1": {"Vzz_1e21_V_per_m2": -1.71, "asymmetry": 0.03}, "Se2": {"Vzz_1e21_V_per_m2": -2.08, "asymmetry": 0.02}}}, "ground_state": {"method": "r²SCAN+rVV10", "program": "dft", "energy_above_hull_meV_per_atom": 31, "magnetic_order": "none"}, "notes_on_the_results": {"notes": ["Among the atoms of Ta, Vzz lies along 2 different directions.", "By Löwdin's projections, Ta's d orbitals hold 3.87 electrons, and dxy + dx²−y² − (dxz + dyz)/2 − dz² is −0.12, with z along the axis of Vzz. These counts move charge from anions to cations, so they compare only between sites with like neighbours, and to about 0.03 electron. A positive imbalance makes Vzz more positive, but uneven p orbitals, which aren't counted, often outweigh it.", "At Se1 and Se2, a coarser mesh of k-points may change the gradient by up to a quarter, or by 0.04 × 10²¹ V/m² where it is small.", "The remaining notes are on the crystal's structure and ground state.", "The crystal's relaxation began in space group Cmc2_1 with 6 atoms in the primitive cell, and ended within 0.03 Å of the higher symmetry of space group P6_3mc.", "The crystal lies 31 meV per atom above another structure of this formula, a measured one (COD 2310532) in space group P6_3/mmc."]}, "run_times": {"this_property": ["r²SCAN+rVV10 single point with electric field gradients, 2 runs (6 atoms): 22 s (1,620 k-points) and 29 s (3,000 k-points) on 16 vCPUs (Intel Xeon).", "r²SCAN+rVV10 single point (6 atoms, 720 k-points): 35 s on 4 vCPUs (Intel Xeon).", "Together these used 16 vCPU-minutes."]}}